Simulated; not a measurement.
{"formula": "CuAl3As2Se2", "space_group": "P-4m2", "property": "piezoelectric response", "method": {"name": "r²SCAN, from the Berry phases and stresses of strained cells, the Born charges and the vibrations at Γ, at 0 K", "program": "dft", "known_error": "In our tests of r²SCAN on three crystals like wurtzite, d₃₃ was 2 to 20% from the measured one, and a soft crystal's coefficients, or those whose electrons' and atoms' parts largely cancel, can be much further off."}, "notes": ["The coefficients are the independent ones of one domain, in Voigt's notation, with x along a and y in the plane of a and b. e is for a held strain, and d for a free crystal.", "The remaining notes are on the crystal's structure and ground state.", "r²SCAN puts Cu's and Ag's filled d levels too high, so such a compound's gap is typically 0.6 to 1.1 eV too narrow, and can close."], "caution": "Some of these results are doubtful; see the notes after them.", "structure": {"cell": {"a": 3.973, "c": 11.272}, "sites": [["Cu", "1a", 0, 0, 0], ["Al", "1d", 0, 0, 0.5], ["Al", "2f", 0.5, 0.5, 0.247], ["As", "2g", 0, 0.5, 0.3728], ["Se", "2g", 0, 0.5, 0.8779]], "relaxed_in": "r²SCAN", "starting_structure": "a calculated one, made by putting other elements into a structure from the Materials Project or the Crystallography Open Database and relaxing it with the learned potential PET-OMat"}, "values": {"largest_longitudinal_e_C_per_m2": 0.01, "largest_longitudinal_d_pC_per_N": 0.1, "largest_shear_d_pC_per_N": 0.2, "size_of_hydrostatic_d_pC_per_N": 0.0, "largest_longitudinal_g_mV_m_per_N": 1.1, "largest_thickness_coupling_k2_percent": 0.0, "largest_shear_thickness_coupling_k2_percent": 0.0, "largest_clamped_film_e31f_C_per_m2": 0.01, "largest_harvesting_figure_GPa": 0.0, "e_C_per_m2": {"e15": -0.01, "e31": -0.01}, "d_pC_per_N": {"d15": -0.2, "d31": -0.1}, "elastic_constants_GPa": {"C11": 136, "C12": 31.7, "C13": 56.8, "C33": 104, "C44": 47.0, "C66": 24.2}}, "ground_state": {"method": "r²SCAN", "program": "dft", "energy_above_hull_meV_per_atom": 10, "magnetic_order": "none"}, "notes_on_the_results": {"notes": ["The longitudinal e is largest in size along (x, y, z) = (0.82, 0.00, 0.58), at −0.01 C/m². Of that, −0.73 comes from the electrons with the atoms held, and +0.72 from the atoms' shifts.", "A plate's most nearly longitudinal thickness vibration has a coupling k² of under 0.1%, however the plate is cut. A shear thickness vibration's k² is under 0.1% in any cut.", "In a film that its substrate holds in the plane, the transverse coefficient e₃₁,f, which is the charge on its faces for a stretch in the plane, is up to 0.01 C/m² in size, with the film's normal along c. The harvesting figure e₃₁,f²/ε is under 0.1 GPa.", "In size, the largest longitudinal d is 0.1 pC/N, along (x, y, z) = (0.82, 0.00, 0.58). The largest voltage coefficient g of a plate with electrodes on its faces, which is d over the free crystal's permittivity, both along its normal, is 1.1 mV m/N, along (x, y, z) = (0.81, 0.00, 0.58). The largest shear coefficient of any cut is 0.2 pC/N in size, with the field along c, and the shear in the plane normal to the field. The crystal isn't polar, so an equal pressure on all sides gives no polarisation.", "No total e here reaches 0.1 C/m², and two programs' values can differ by 0.02 C/m², so e and the figures that follow from it are rough."]}, "run_times": {"this_property": ["r²SCAN DFPT Γ-point phonons, permittivity and Born charges with their ground state (8 atoms, 128 k-points, 128-point k-mesh for the field's response in a reduced basis): 6.2 min on 4 vCPUs (AMD EPYC 9R45).", "r²SCAN single point with Berry-phase polarisation, 5 runs (8 atoms, 243 k-points): 34 to 61 s each on 4 vCPUs (AMD EPYC), summing to 4.2 min.", "Together these used 41 vCPU-minutes."]}}